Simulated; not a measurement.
{"formula": "Ba3Al2UO8", "space_group": "P-3m1", "property": "relaxed structure and formation energy", "method": {"name": "r²SCAN+U (U = 1 eV on uranium)", "program": "dft", "known_error": "On oxides and halides of Ce and uranium in our tests, it missed measured formation enthalpies by 0.04 eV per atom on average."}, "notes": ["A learned potential took the relaxation's first steps, and DFT finished it. No distortion of lower symmetry was looked for, except any that an order of spins or orbitals brings, so the crystal may be unstable against one.", "The values with spin–orbit coupling rest on a further run, with no atom moved and the spins started along c. All the others leave it out.", "The hull is built from a list of measured and predicted phases of these elements, in the same method. Most of those were relaxed by a learned potential and then loosely by DFT, which in a few left the potential's cell as it was.", "The energies of the metals with a U, and of O₂, F₂ and Cl₂, each have a shift that is fitted to measured formation enthalpies.", "A label such as Ba1 counts that element's sites, in the structure's order.", "The formation energy is relative to bcc Ba, fcc Al, uranium's fitted energy and O₂'s fitted energy.", "Our list of phases has no other structure of this formula, so none was compared.", "The moments on uranium are the spins alone, without the orbital moment, which opposes the spin and is usually as large or larger. The real moments on uranium, and their order, may be quite different, or they may vanish.", "Uranium has no stable isotope, so this crystal is radioactive.", "The formation energy isn't corrected for spin–orbit coupling.", "In our tests on UO₂, CeO₂ and CeF₃, the gap in r²SCAN+U was about 1 to 3 eV too narrow (against the measured gaps in Chen and Kaltsoyannis, J. Phys. Chem. C 126, 11426, 2022; Lukens et al., Chemical Science, 2023; and Itoh et al., Journal of Luminescence, 2009).", "With spin–orbit coupling a gap in r²SCAN+U is usually too narrow, so it needn't be nearer the real one than the gap without.", "r²SCAN+U can choose the wrong magnetic order, or give one to a crystal that really has none."], "caution": "Some of these results are doubtful; see the notes after them.", "values": {"formation_energy_eV_per_atom": -3.302, "energy_above_hull_meV_per_atom": 52, "band_gap_eV": 1.98, "gap_is_direct": false, "least_direct_gap_eV": 2.03, "density_g_per_cm3": 6.08, "volume_Å3_per_atom": 16.24, "magnetic_order": "ferromagnetic", "kind_of_order_is_decided_in_this_method": false, "net_moment_μB_per_formula_unit": 2.0, "band_gap_with_spin_orbit_eV": 1.68, "dimensions_of_bonding": 3, "is_polar": false, "nearest_neighbours_Å": {"Al–O": 1.71, "U–O": 2.25, "Ba–O": 2.36}, "neighbours": {"Ba1": "12 O (6 at 2.97 and 6 at 3.41 Å)", "Ba2": "10 O (1 at 2.36, 6 at 2.95 and 3 at 3.20 Å)", "Al": "4 O (1 at 1.71 and 3 at 1.79 Å) [AlO₄ tetrahedron, angles 105 to 114°]", "U": "6 O at 2.25 Å [UO₆ octahedron, angles 86 to 94°]", "O1": "1 Al at 1.71 Å and 4 Ba (1 at 2.36 and 3 at 3.41 Å)", "O2": "1 Al at 1.79 Å, 1 U at 2.25 Å and 4 Ba (2 at 2.95, 1 at 2.97 and 1 at 3.20 Å)"}, "shortest_distances_of_other_pairs_Å": {"Ba–Al": 3.48, "Ba–U": 3.67}, "lowest_mixture_of_other_formulas": [{"formula": "Ba3Al4O9", "space_group": "P-1", "share_of_atoms": 0.457, "formation_energy_eV_per_atom": -3.356, "structure_is_by_analogy": true}, {"formula": "BaUO3", "space_group": "Pnma", "share_of_atoms": 0.357, "formation_energy_eV_per_atom": -3.439, "structure_is_from": "the Materials Project"}, {"formula": "Ba4Al2O7", "space_group": "Cmce", "share_of_atoms": 0.186, "formation_energy_eV_per_atom": -3.185, "structure_is_from": "the Materials Project"}], "energy_above_that_mixture_meV_per_atom": 52}, "structure": {"cell": {"a": 5.898, "c": 7.549}, "sites": [["Ba", "1a", 0, 0, 0], ["Ba", "2d", "1/3", "2/3", 0.3187], ["Al", "2d", "1/3", "2/3", 0.78], ["U", "1b", 0, 0, 0.5], ["O", "2d", "1/3", "2/3", 0.0062], ["O", "6i", 0.1734, 0.8266, 0.6836]], "relaxed_in": "r²SCAN+U (U = 1 eV on uranium)", "before_relaxation": {"source": "a calculated one from the Alexandria database", "space_group": "P-3m1", "cell": {"a": 5.951, "c": 7.621}, "sites": [["Ba", "1a", 0, 0, 0], ["Ba", "2d", "1/3", "2/3", 0.319], ["Al", "2d", "1/3", "2/3", 0.7766], ["U", "1b", 0, 0, 0.5], ["O", "2d", "1/3", "2/3", 0.0023], ["O", "6i", 0.1731, 0.8269, 0.6797]]}}, "notes_on_the_results": {"notes": ["Another state ties with parallel spins, which are shown by convention.", "The lowest orders that were compared lie within 1 meV per magnetic atom of each other, so in this method the crystal would order only below about 10 K, if at all, unless other pairs of spins couple more strongly.", "Through its 12 O, Ba1 shares faces with 6 Ba and 2 U, edges with 6 Ba and 6 Al, and corners with 6 Ba. Through its 10 O, Ba2 shares faces with 6 Ba, 1 Al and 3 U, edges with 3 Al, and corners with 9 Ba and 1 Al. Through its 4 O, Al shares a face with 1 Ba, edges with 6 Ba, and corners with 1 Ba and 3 U. Through its 6 O, U shares faces with 8 Ba, and corners with 6 Al.", "The magnetic order is undecided, since the lowest states are too close to rank with confidence.", "Occupations of the f shells' natural orbitals, out of 1 for each spin, with U = 1 eV on uranium: U, majority 0.99 × 2, 0.13 × 2, 0.09, 0.05 × 2 and minority 0.10 × 2, 0.09, 0.05 × 2, 0.04, 0.00. These 5f orbitals are found without spin–orbit coupling, which would mix them, so the real states are combinations of them.", "The electrons with a U may settle in several states, and this is the lowest that a search found in this cell.", "The band gap is indirect, from A to L. Both edges of the gap belong to the majority spin. The least direct gap within one spin lies at A."]}, "run_times": {"relaxation_and_ground_state": ["The learned potential PET-OMat, first guess at the structure, which DFT may not use (14 atoms): 11 s on 4 vCPUs (AMD EPYC).", "r²SCAN+U single point, 8 runs: from 3 s (14 atoms, 36 k-points, light settings) to 15 s (28 atoms, 18 k-points, spin-polarised, light settings) on 4 vCPUs (AMD EPYC), summing to 78 s.", "r²SCAN+U single point, 4 runs (spin-polarised): from 8 s (28 atoms, 24 k-points, light settings) to 14 s (28 atoms, 144 k-points) on 16 vCPUs (AMD EPYC), summing to 47 s.", "r²SCAN+U search for the lowest filling of the orbitals, 2 runs (14 atoms, 18 k-points, spin-polarised, light settings): 5 to 6 s each on 4 vCPUs (AMD EPYC).", "r²SCAN+U relaxation (14 atoms, 48 k-points, spin-polarised, 8 steps): 27 s on 16 vCPUs (AMD EPYC).", "r²SCAN+U single point with band energies, 2 runs (14 atoms, 288 k-points, spin-polarised): 11 s (bands at 38 k-points) and 11 s (bands at 13 k-points) on 16 vCPUs (AMD EPYC).", "r²SCAN+U single point with band energies (14 atoms, 36 k-points, bands at 16 k-points, spin-polarised): 16 s on 4 vCPUs (AMD EPYC).", "r²SCAN+U+SOC single point with band energies, 2 runs (14 atoms, 36 k-points): 22 s (bands at 16 k-points) and 65 s (with a search for the band edges over many further k-points) on 16 vCPUs (AMD EPYC).", "Together these used 57 vCPU-minutes."]}}